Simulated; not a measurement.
{"formula": "Tm2Cu2In", "space_group": "P4/mbm", "property": "Raman spectrum", "method": {"name": "harmonic modes at Γ, from force constants by perturbation theory in r²SCAN", "program": "Our DFT code, with our own scripts for the modes and their symmetries", "known_error": "In our tests on 8 metals, half of 23 measured Raman lines were met within 2.1%, but three were 13 to 15% off."}, "notes": ["The lines' areas aren't calculated.", "The k-points can move a metal's low modes far: in our tests a denser mesh raised one by half in one metal, and made a large imaginary one real in another.", "Our tests of these vibrations against measurement had no crystal with a partly filled 4f shell in the core.", "The remaining notes are on the crystal's structure and ground state.", "Tm is calculated as trivalent, with its 4f electrons held in the core, so their moment and levels are left out. Its PAW file is pslibrary's, regenerated with an added f projector that was set by agreement with VASP."], "caution": "Some of these results are doubtful; see the notes after them.", "structure": {"cell": {"a": 7.397, "c": 3.656}, "sites": [["Tm", "4g", 0.1709, 0.6709, 0], ["Cu", "4h", 0.3791, 0.8791, 0.5], ["In", "2b", 0, 0, 0.5]], "relaxed_in": "r²SCAN", "starting_structure": "a calculated one from the Materials Project"}, "values": {"lines_allowed_by_symmetry": 8, "strongest_line_cm-1": null, "strongest_line_percent_of_area": null, "strongest_line_efficiency_1e-9_per_cm_per_sr": null, "total_efficiency_1e-9_per_cm_per_sr": null, "lines": [{"frequency_cm-1": 73, "symmetry": "B1g", "kinetic_energy_and_motion": "Tm 86%"}, {"frequency_cm-1": 85, "symmetry": "A1g", "kinetic_energy_and_motion": "Tm 88%"}, {"frequency_cm-1": 86, "symmetry": "Eg", "kinetic_energy_and_motion": "Tm 93%"}, {"frequency_cm-1": 113, "symmetry": "B2g", "kinetic_energy_and_motion": "Tm 100%"}, {"frequency_cm-1": 136, "symmetry": "B1g", "kinetic_energy_and_motion": "Cu 86%"}, {"frequency_cm-1": 146, "symmetry": "Eg", "kinetic_energy_and_motion": "Cu 93%"}, {"frequency_cm-1": 186, "symmetry": "B2g", "kinetic_energy_and_motion": "Cu 100%"}, {"frequency_cm-1": 189, "symmetry": "A1g", "kinetic_energy_and_motion": "Cu 88%"}], "optical_modes_by_where_symmetry_allows_them": {"Raman": "2A1g + 2B1g + 2B2g + 2Eg", "infrared": "2A2u + 5Eu", "neither Raman nor infrared": "A1u + 2A2g + 2B1u"}}, "ground_state": {"method": "r²SCAN", "program": "our DFT code", "energy_above_hull_meV_per_atom": 0, "magnetic_order_without_4f_moments": "none"}, "notes_on_the_results": {"notes": ["In r²SCAN the crystal has no gap, so any laser would be in resonance.", "A separate calculation of its harmonic spectrum, by frozen waves, found no imaginary mode at its own wavevectors."]}, "run_times": {"this_property": ["Our DFT code, r²SCAN DFPT Γ-point phonons with their ground state (10 atoms, 448 k-points): 14 min on 16 vCPUs (Intel Xeon)."]}}